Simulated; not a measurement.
{"formula": "CrSnTaO6", "space_group": "P-31c", "property": "Bader charges", "method": {"name": "r²SCAN+U (U = 1 eV on Cr), with Bader's analysis of the density", "program": "our DFT code", "known_error": "In our tests on over 100 crystals, our DFT code's and VASP's mean charges of an element differed by 0.01 e in the median, and by about 0.3 e at most, in perchlorates, where our DFT code's match a calculation with all the electrons."}, "notes": ["A Bader charge is not an oxidation state: in a salt it's usually smaller, and in an alloy it also counts how the atoms share the space.", "Our own script averages the atoms' charges, and gives any maximum of the density on a bond between two like atoms of a non-metal or metalloid to those atoms.", "The values leave out spin–orbit coupling.", "The remaining notes are on the crystal's structure and ground state.", "In our tests on oxides, the gap in r²SCAN with a U missed measured ones by 0.5 eV on average, and was about as often too wide as too narrow.", "r²SCAN+U can choose the wrong magnetic order, or give one to a crystal that really has none."], "structure": {"cell": {"a": 5.161, "c": 8.7}, "sites": [["Cr", "2b", 0, 0, 0], ["Sn", "2c", "1/3", "2/3", 0.25], ["Ta", "2d", "2/3", "1/3", 0.25], ["O", "12i", 0.0121, 0.3386, 0.6266]], "relaxed_in": "r²SCAN+U (U = 1 eV on Cr)", "starting_structure": "a calculated one from the Alexandria database"}, "values": {"mean_charges_e": {"Cr": 1.97, "Sn": 2.55, "Ta": 3.01, "O": -1.25}, "mean_basin_volumes_Å3": {"Cr": 8.2, "Sn": 9.8, "Ta": 8.9, "O": 12.2}}, "ground_state": {"method": "r²SCAN+U", "program": "our DFT code", "energy_above_hull_meV_per_atom": 177, "magnetic_order": "antiferromagnetic"}, "run_times": {"this_property": ["Our DFT code, r²SCAN+U single point with Bader charges (36 atoms, 160 k-points, spin-polarised): 64 s on 16 vCPUs (AMD EPYC)."]}}